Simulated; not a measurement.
{"formula": "Sr2MnPd3Sn4", "space_group": "P-4m2", "property": "Bader charges", "method": {"name": "r²SCAN, with Bader's analysis of the density", "program": "our DFT code", "known_error": "In our tests on over 100 crystals, our DFT code's and VASP's mean charges of an element differed by 0.01 e in the median, and by about 0.3 e at most, in perchlorates, where our DFT code's match a calculation with all the electrons."}, "notes": ["Sites are numbered by element in the order of the structure's list, and are given only where an element's atoms differ by 0.05 e or more.", "A Bader charge is not an oxidation state: in a salt it's usually smaller, and in an alloy it also counts how the atoms share the space.", "Our own script averages the atoms' charges, and gives any maximum of the density on a bond between two like atoms of a non-metal or metalloid to those atoms.", "Electrons between the atoms, as in an electride, count as an atom's unless the density has a maximum there.", "The values leave out spin–orbit coupling.", "The remaining notes are on the crystal's structure and ground state.", "r²SCAN can give a metal moments that are too large, or that the real one lacks, and can choose the wrong order."], "structure": {"cell": {"a": 4.578, "c": 11.236}, "sites": [["Sr", "2g", 0, 0.5, 0.2474], ["Mn", "1a", 0, 0, 0], ["Pd", "1b", 0.5, 0.5, 0], ["Pd", "2g", 0, 0.5, 0.6286], ["Sn", "1c", 0.5, 0.5, 0.5], ["Sn", "1d", 0, 0, 0.5], ["Sn", "2g", 0, 0.5, 0.869]], "relaxed_in": "r²SCAN", "starting_structure": "a calculated one from the Alexandria database"}, "values": {"mean_charges_e": {"Sr": 1.42, "Mn": 0.42, "Pd": -0.94, "Sn": -0.11}, "charges_of_unlike_sites_e": {"Pd1": -0.84, "Pd2": -0.99, "Sn1": 0.2, "Sn2": 0.21, "Sn3": -0.42}, "mean_basin_volumes_Å3": {"Sr": 19.8, "Mn": 17.1, "Pd": 24.8, "Sn": 26.1}}, "ground_state": {"method": "r²SCAN", "program": "our DFT code", "energy_above_hull_meV_per_atom": 36, "magnetic_order": "antiferromagnetic"}, "run_times": {"this_property": ["Our DFT code, r²SCAN single point with Bader charges (20 atoms, 256 k-points, spin-polarised): 99 s on 16 vCPUs (AMD EPYC)."]}}